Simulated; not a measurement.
{"formula": "PtIn4", "space_group": "I4/mmm", "property": "optical response and colour of a metal", "method": {"name": "r²SCAN", "program": "dft", "known_error": "In our tests on 21 metals, its reflectance near 633 nm missed the measured one by 4 percentage points in the median, but by 19 to 28 in copper, TiN and AuAl₂, and in an earlier test by 38 in VN."}, "notes": ["The spectrum is that of independent particles, without local fields or spin–orbit coupling. The free electrons' damping isn't calculated, but taken as 0.1 eV. The transitions between bands are smeared by 0.1 eV, and their lifetimes, which would smooth peaks and dips, are left out.", "A reflectance is a flat surface's at normal incidence, and the colour is that of its mirror reflection in daylight. They and ε are means over polarisations. The film is free-standing and has that mean ε, and the sunlight is AM1.5G. The sphere is far smaller than the wavelength, and a value for a range is a mean over photon energy.", "The lowest plasmon is taken as the first energy at which ε₁ rises through zero with an ε₂ under 2, or under 5 if that zero is sharp. The strongest peak of energy loss can lie far higher. Over 8 eV ε₁ often grazes zero, so the plasmon can be many eV wide, and another zero could have counted. Its energy hasn't been tested against measurement."], "caution": "The crystal's structure or ground state is in some doubt; see the notes after the results.", "values": {"unscreened_plasma_energy_of_free_electrons_eV": 6.8, "least_unscreened_plasma_energy_over_polarisations_eV": 6.75, "polarisation_of_plasmon_and_onset": "none, as they are those of the mean ε", "lowest_plasmon_eV": 12.01, "interband_onset_eV": null, "reflectance_percent": {"450 nm": 67, "550 nm": 69, "633 nm": 66, "650 nm": 66}, "permittivity_at_633_nm": {"ε1": -10, "ε2": 21}, "interband_ε2": {"0.5 eV": 60, "0.75 eV": 40, "1 eV": 23, "1.25 eV": 21, "1.5 eV": 25, "2 eV": 21, "3 eV": 9.7, "5 eV": 4.9}, "plasmonic_quality_−ε1/ε2_at_633_nm": 0.49, "colour_CIELAB": {"L*": 86, "a*": -2, "b*": 0, "C*": 2}, "sunlight_absorbed_by_an_opaque_piece_percent": 27, "daylight_through_a_10_nm_film_percent": 20, "width_of_hyperbolic_range_eV": 0.0, "absorption_of_a_small_sphere_in_water_um2_per_um3": {"400 to 700 nm": 14, "700 to 1350 nm": 4.2}, "mean_interband_ε2_from_800_to_2500_nm": 31}, "structure": {"cell": {"a": 4.463, "c": 12.372}, "sites": [["Pt", "2a", 0, 0, 0], ["In", "8g", 0, 0.5, 0.1318]], "relaxed_in": "r²SCAN", "starting_structure": "a calculated one from the Alexandria database"}, "ground_state": {"method": "r²SCAN", "program": "dft", "energy_above_hull_meV_per_atom": 44, "magnetic_order": "none"}, "notes_on_the_results": {"notes": ["The free electrons' plasma energy is 6.80 eV (6.8 across c and 6.9 along c). With the transitions between bands, the lowest plasmon lies at 12.01 eV, where the mean ε₁ rises through zero and ε₂, with the free electrons' part, is 0.71.", "The mean ε₂ of the transitions between bands is already over 1 at 0.3 eV, the lowest energy that is looked at, so no onset is given. A clear window, in which it stays under 1 just above the plasmon, is looked for only where the plasmon lies under 5 eV.", "At 633 nm, depending on the polarisation, it reflects 67% across c and 63% along c, a contrast of 4 points.", "The absorption of a small sphere of it in water has no strong, clear peak between 0.5 and 5 eV, but rises to 105 μm² per μm³ by 5 eV. The sphere's plasmon needs ε₁ near −3.5 and a small ε₂.", "The remaining notes are on the crystal's structure and ground state.", "The crystal's relaxation began in space group Ccce with 10 atoms in the primitive cell, and ended within 0.03 Å of the higher symmetry of space group I4/mmm.", "The crystal lies 44 meV per atom above another structure of this formula, one from our own calculations in space group R-3m."]}, "run_times": {"this_property": ["r²SCAN single point with independent-particle optics (5 atoms, 512 k-points, 77 bands, k·p interpolation between the k-points): 48 s on 4 vCPUs (Intel Xeon)."]}}